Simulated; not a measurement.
{"material": "amorphous SiO₂/largely crystalline HfO₂ with an oxide layer of 75% Ge and 25% Be", "family": "dipole layers between amorphous silica and largely crystalline hafnia", "design": {"dopant": "Ge", "codopant": "Be", "share": 25}, "added_cations_1e14_per_cm2": {"Be": 1.81, "Ge": 5.44}, "method": "Learned potentials made this structure. NEP89 quenched the two films, and PET-MAD relaxed them, and then, with every mass set to 25 u, melted the middle of the stack at 5000 K, held it at 3200 K for 4.5 ps, cooled it to 1400 K in 9 ps and then to 100 K, and relaxed it. r²SCAN at 500 eV (PAW, Γ point, dipole correction) then relaxed it for up to 12 steps, towards 0.12 eV/Å. Atoms tagged 0 stayed where the potentials put them, and those tagged 2 moved as one body. The undoped stacks' and crystalline oxides' values were calculated beforehand in the DFT code, with the same PAW files. A threshold shift is the vacuum step of a blank, which is the same stack with a layer of HfO₂, less this stack's.", "check_against_measurements": "This method missed its check: for six elements, differences between mean shifts were 0.32 V off, where 0.25 was allowed and predicting no change gives 0.44. That supports a large change's direction, and not its size. The other quantities are unchecked. No measured shift was compared for Be. No measured shift was compared for Ge.", "limits": "There is no silicon channel, gate metal or fixed charge, and the layer was put at the interface by hand. The potentials have no explicit long-range electrostatics. PET-MAD's energies favour large dipoles more than r²SCAN's do, so it probably exaggerates differences between layers. The slab's free faces can set its gap. The melt's height is fixed by an assumed volume for each oxide, which the added thickness mostly repeats.", "note": "This is one small glass. Its step scatters from glass to glass by 0.6 to 1.2 V, depending on the layer, so only the mean of many is a prediction. A state's shares are as the DFT code divides it among the atoms, and another division would give other shares.", "zero_of_the_shifts": "The blank only adds HfO₂ to HfO₂, which should shift nothing, yet its vacuum step lies 0.26 ± 0.05 V from that of the stack with no layer, for an unknown cause. So the zero of these shifts is unsure by about that much, and those from the blank were mostly more negative than the measured ones. This layer's mean shift is negative from the blank and positive from the stack with no layer, so the calculation doesn't show which way it moves a threshold.", "threshold_shift_of_all_cells_V": {"mean": -0.013, "standard_error": 0.083, "cells": 125, "mean_from_the_stack_with_no_layer": 0.26}, "r2SCAN": {"vacuum_step_hafnia_less_silica_eV": -1.674, "slab_gap_eV": 3.902, "highest_filled_state_shares": {"O": 0.96, "Si": 0.0, "Hf": 0.04, "Ge": 0.0, "Be": 0.0}, "lowest_empty_state_shares": {"O": 0.57, "Si": 0.03, "Hf": 0.09, "Ge": 0.29, "Be": 0.02}, "threshold_shift_V": -0.27, "largest_force_left_eV_per_angstrom": 0.117, "dopants": {"Be": {"effective_coordination_number": 2.83, "oxygen_bond_angstrom": 1.564, "share_of_its_oxygens_on_Si": 0.33, "share_of_its_oxygens_on_Hf": 0.67}, "Ge": {"effective_coordination_number": 4.23, "oxygen_bond_angstrom": 1.776, "share_of_its_oxygens_on_Si": 0.33, "share_of_its_oxygens_on_Hf": 0.57}}, "Si_O_Si_bridges": 43, "oxygens_on_one_Si": 10, "O_O_bonds": 0}, "structure_from_the_learned_potentials": {"cell_angstrom": [10.5, 10.5, 29.0], "elements": "O O O O O Si Si O Si Si Si Si O O O O O O Si O O O Si O Si Si O Si Si O O O O O O Si O O O O Si O O O O Si Si Si O O O Si Si Si O O O O O O O Si O O O Si O O Si Si O O Hf Hf O Hf Hf O Hf O O O O O Hf O O O O Hf O O Hf Hf Hf Hf Hf O Hf O O Hf Hf O O O O O O O O Hf O O Hf O Hf O O O O O Hf O O Hf O O O O O Hf O O O O Hf O Hf O O O Hf O Ge O O Be O O Be O O Ge O O O Ge O Ge O Ge O Ge O O", "tags": "1110001010101101001111000100110001011100111010110101001111011100011100002121211222111211111221211111222121112222222222212111111221222111211212221111111111111111111111", "positions_angstrom": [[9.482, 1.398, 11.926], [0.478, 8.55, 8.522], [9.376, 6.89, 10.508], [3.056, 2.138, 5.384], [9.836, 2.84, 7.676], [6.588, 8.017, 8.633], [7.843, 6.207, 10.62], [6.633, 6.939, 7.429], [2.1, 8.282, 9.022], [5.746, 5.693, 6.941], [5.616, 2.315, 11.463], [9.728, 3.36, 6.122], [9.92, 9.848, 10.43], [2.312, 1.687, 13.984], [7.892, 8.933, 8.478], [3.841, 9.668, 14.783], [4.562, 0.267, 6.551], [6.863, 2.815, 7.616], [7.106, 4.554, 13.234], [1.584, 0.582, 11.781], [6.816, 1.206, 11.23], [6.684, 7.189, 10.044], [1.737, 2.535, 6.217], [1.404, 1.349, 7.293], [3.181, 6.99, 6.796], [9.955, 5.476, 9.829], [0.522, 5.616, 8.625], [4.098, 9.515, 7.417], [7.505, 9.107, 13.929], [2.093, 8.268, 16.26], [2.936, 9.624, 8.569], [5.341, 8.984, 8.307], [10.031, 4.957, 6.247], [7.398, 1.493, 13.595], [1.696, 6.51, 6.395], [0.139, 0.703, 11.008], [2.046, 8.071, 10.623], [2.551, 5.751, 11.724], [3.284, 7.019, 8.431], [5.412, 4.876, 8.302], [4.572, 8.434, 13.972], [0.516, 1.692, 9.78], [6.618, 5.376, 14.57], [1.871, 3.975, 6.986], [4.218, 1.605, 12.03], [6.883, 3.196, 6.022], [1.441, 4.576, 11.963], [2.62, 1.717, 12.381], [3.531, 8.483, 6.295], [2.188, 3.171, 11.844], [0.426, 2.668, 5.261], [2.49, 7.363, 12.009], [5.512, 3.273, 8.416], [0.095, 1.511, 8.249], [8.389, 4.956, 9.634], [7.472, 5.673, 12.091], [0.239, 4.582, 10.904], [1.424, 7.505, 13.251], [6.562, 4.777, 5.892], [5.957, 9.106, 13.504], [8.236, 9.749, 12.634], [9.519, 9.399, 8.885], [9.449, 0.382, 8.151], [4.343, 6.039, 6.216], [8.344, 2.953, 5.414], [8.0, 0.814, 12.281], [5.37, 2.877, 9.967], [3.846, 8.025, 12.567], [0.892, 5.282, 7.087], [4.426, 1.811, 6.174], [4.299, 2.592, 7.598], [5.72, 2.302, 5.326], [7.393, 1.831, 23.309], [7.356, 3.279, 19.614], [2.14, 0.688, 23.728], [0.188, 5.352, 19.5], [3.892, 1.838, 23.308], [3.24, 3.496, 17.723], [6.013, 0.307, 18.513], [2.137, 5.942, 23.736], [0.39, 3.091, 21.729], [9.14, 8.381, 23.677], [0.317, 2.742, 15.751], [2.403, 5.536, 15.426], [3.967, 8.392, 19.587], [5.645, 0.688, 23.731], [5.694, 4.498, 20.067], [9.251, 8.241, 16.798], [4.928, 2.038, 18.892], [5.11, 3.044, 16.933], [0.417, 9.535, 17.843], [0.388, 5.617, 21.921], [3.888, 7.092, 23.306], [0.538, 0.099, 19.517], [9.141, 9.749, 22.199], [9.172, 10.399, 16.848], [7.887, 8.153, 19.509], [4.19, 9.499, 17.821], [8.339, 6.553, 15.872], [8.936, 4.687, 16.29], [9.138, 5.94, 23.739], [0.389, 1.834, 23.309], [5.641, 9.752, 22.203], [9.242, 9.708, 20.106], [5.64, 5.944, 23.735], [1.071, 6.675, 18.131], [5.428, 9.774, 20.105], [7.526, 1.462, 19.085], [7.392, 0.366, 21.911], [5.639, 3.13, 23.683], [9.141, 3.126, 23.691], [2.139, 9.755, 22.199], [2.137, 8.383, 23.672], [0.389, 8.343, 21.719], [7.391, 7.088, 23.308], [0.389, 0.37, 21.913], [9.14, 4.498, 22.216], [7.399, 3.089, 21.73], [5.636, 8.384, 23.678], [2.21, 9.425, 20.017], [3.891, 8.344, 21.72], [10.204, 1.397, 18.012], [5.687, 5.812, 18.413], [5.932, 7.389, 19.643], [0.696, 4.159, 17.941], [2.562, 5.355, 17.338], [9.106, 4.188, 20.004], [7.395, 8.338, 21.721], [3.889, 5.616, 21.923], [3.745, 6.602, 18.535], [3.893, 0.37, 21.915], [5.64, 4.504, 22.213], [2.142, 3.129, 23.683], [5.764, 2.81, 15.09], [5.698, 0.955, 16.608], [7.148, 6.748, 17.446], [0.388, 7.09, 23.305], [2.128, 4.605, 20.08], [3.247, 2.86, 19.697], [9.139, 0.683, 23.729], [9.26, 6.798, 19.508], [7.392, 5.616, 21.922], [2.137, 4.502, 22.212], [3.892, 3.091, 21.726], [0.509, 7.928, 16.983], [2.382, 0.755, 16.52], [10.438, 0.07, 15.244], [5.294, 5.864, 15.262], [0.006, 6.726, 15.549], [7.549, 9.582, 18.047], [0.263, 2.761, 17.477], [8.527, 3.82, 13.719], [1.876, 1.584, 19.726], [6.778, 1.33, 15.2], [4.745, 5.151, 16.596], [0.748, 4.796, 13.428], [6.65, 3.95, 17.82], [1.23, 1.22, 15.252], [6.084, 3.549, 12.439], [9.1, 3.314, 15.298], [8.297, 1.907, 16.07], [1.185, 6.194, 14.383], [8.088, 7.68, 14.286], [3.164, 9.661, 16.384], [4.736, 7.211, 14.966], [7.602, 10.084, 15.295]]}, "structure_after_r2SCAN": {"cell_angstrom": [10.5, 10.5, 29.0], "elements": "O O O O O Si Si O Si Si Si Si O O O O O O Si O O O Si O Si Si O Si Si O O O O O O Si O O O O Si O O O O Si Si Si O O O Si Si Si O O O O O O O Si O O O Si O O Si Si O O Hf Hf O Hf Hf O Hf O O O O O Hf O O O O Hf O O Hf Hf Hf Hf Hf O Hf O O Hf Hf O O O O O O O O Hf O O Hf O Hf O O O O O Hf O O Hf O O O O O Hf O O O O Hf O Hf O O O Hf O Ge O O Be O O Be O O Ge O O O Ge O Ge O Ge O Ge O O", "tags": "1110001010101101001111000100110001011100111010110101001111011100011100002121211222111211111221211111222121112222222222212111111221222111211212221111111111111111111111", "positions_angstrom": [[9.426, 1.309, 11.906], [0.465, 8.547, 8.465], [9.383, 6.778, 10.575], [3.056, 2.138, 5.384], [9.836, 2.84, 7.676], [6.588, 8.017, 8.633], [7.826, 6.157, 10.59], [6.633, 6.939, 7.429], [2.078, 8.28, 8.994], [5.746, 5.693, 6.941], [5.559, 2.223, 11.42], [9.728, 3.36, 6.122], [9.897, 9.79, 10.401], [2.253, 1.607, 13.945], [7.892, 8.933, 8.478], [3.754, 9.513, 14.713], [4.562, 0.267, 6.551], [6.863, 2.815, 7.616], [7.048, 4.44, 13.164], [1.537, 0.483, 11.764], [6.765, 1.128, 11.168], [6.698, 7.19, 10.044], [1.737, 2.535, 6.217], [1.404, 1.349, 7.293], [3.181, 6.99, 6.796], [9.921, 5.405, 9.792], [0.522, 5.616, 8.625], [4.098, 9.515, 7.417], [7.407, 8.97, 13.825], [1.964, 8.124, 16.167], [2.936, 9.624, 8.569], [5.341, 8.984, 8.307], [10.031, 4.957, 6.247], [7.331, 1.388, 13.54], [1.696, 6.51, 6.395], [0.099, 0.639, 10.993], [1.965, 8.036, 10.58], [2.417, 5.663, 11.604], [3.284, 7.019, 8.431], [5.412, 4.876, 8.302], [4.482, 8.29, 13.884], [0.498, 1.649, 9.787], [6.543, 5.233, 14.511], [1.871, 3.975, 6.986], [4.169, 1.507, 11.98], [6.883, 3.196, 6.022], [1.352, 4.454, 11.867], [2.574, 1.627, 12.342], [3.531, 8.483, 6.295], [2.15, 3.076, 11.788], [0.426, 2.668, 5.261], [2.381, 7.263, 11.937], [5.512, 3.273, 8.416], [0.095, 1.511, 8.249], [8.344, 4.958, 9.528], [7.408, 5.549, 12.016], [0.155, 4.398, 10.801], [1.332, 7.393, 13.19], [6.562, 4.777, 5.892], [5.859, 8.97, 13.4], [8.139, 9.644, 12.546], [9.512, 9.391, 8.848], [9.449, 0.382, 8.151], [4.343, 6.039, 6.216], [8.344, 2.953, 5.414], [7.938, 0.718, 12.226], [5.34, 2.848, 9.95], [3.754, 7.89, 12.485], [0.892, 5.282, 7.087], [4.426, 1.811, 6.174], [4.299, 2.592, 7.598], [5.72, 2.302, 5.326], [7.246, 1.7, 23.239], [7.218, 3.15, 19.552], [1.994, 0.557, 23.659], [0.044, 5.204, 19.42], [3.746, 1.707, 23.239], [3.098, 3.367, 17.656], [5.891, 0.173, 18.457], [1.991, 5.81, 23.667], [0.243, 2.96, 21.66], [8.994, 8.25, 23.608], [0.215, 2.601, 15.69], [2.288, 5.388, 15.344], [3.836, 8.248, 19.51], [5.498, 0.556, 23.662], [5.546, 4.365, 19.994], [9.121, 8.108, 16.668], [4.77, 1.887, 18.798], [4.965, 2.889, 16.86], [0.278, 9.37, 17.769], [0.241, 5.485, 21.852], [3.741, 6.96, 23.237], [0.414, -0.054, 19.439], [8.994, 9.618, 22.13], [9.058, 10.247, 16.746], [7.76, 8.04, 19.443], [4.056, 9.336, 17.742], [8.217, 6.408, 15.756], [8.811, 4.545, 16.225], [8.991, 5.808, 23.67], [0.243, 1.703, 23.24], [5.495, 9.621, 22.134], [9.11, 9.566, 20.04], [5.493, 5.812, 23.666], [0.921, 6.522, 18.033], [5.293, 9.624, 20.034], [7.368, 1.317, 19.114], [7.246, 0.235, 21.842], [5.493, 2.998, 23.614], [8.994, 2.995, 23.622], [1.993, 9.624, 22.13], [1.99, 8.251, 23.602], [0.243, 8.211, 21.65], [7.244, 6.957, 23.239], [0.243, 0.238, 21.844], [8.993, 4.367, 22.147], [7.253, 2.958, 21.661], [5.49, 8.253, 23.608], [2.071, 9.273, 19.94], [3.744, 8.212, 21.65], [10.078, 1.241, 17.933], [5.565, 5.675, 18.32], [5.811, 7.247, 19.545], [0.553, 3.999, 17.887], [2.424, 5.218, 17.26], [8.963, 4.06, 19.938], [7.248, 8.207, 21.652], [3.742, 5.484, 21.854], [3.619, 6.455, 18.458], [3.747, 0.238, 21.846], [5.494, 4.372, 22.144], [1.995, 2.998, 23.614], [5.622, 2.639, 15.021], [5.614, 0.806, 16.555], [6.988, 6.602, 17.292], [0.242, 6.959, 23.236], [1.983, 4.471, 20.012], [3.106, 2.728, 19.623], [8.992, 0.552, 23.66], [9.098, 6.662, 19.417], [7.245, 5.484, 21.853], [1.991, 4.371, 22.143], [3.745, 2.96, 21.657], [0.377, 7.779, 16.88], [2.276, 0.605, 16.44], [10.342, -0.059, 15.145], [5.196, 5.71, 15.194], [-0.114, 6.568, 15.451], [7.442, 9.469, 17.971], [0.144, 2.602, 17.404], [8.465, 3.708, 13.65], [1.754, 1.435, 19.673], [6.666, 1.182, 15.126], [4.618, 4.998, 16.503], [0.647, 4.68, 13.32], [6.513, 3.789, 17.751], [1.134, 1.088, 15.166], [6.006, 3.444, 12.41], [9.001, 3.171, 15.236], [8.183, 1.763, 16.0], [1.082, 6.06, 14.296], [7.987, 7.538, 14.163], [3.044, 9.506, 16.299], [4.649, 7.05, 14.852], [7.493, 9.935, 15.197]]}, "run_times": ["melt and quench of 2 cells with the learned potential PET-MAD, 64 runs (166 atoms): 2,776 to 7,722 s each on 4 vCPUs (AMD EPYC, Intel Xeon).", "r²SCAN relaxation, 128 runs (166 atoms): 108 to 814 s each on 16 vCPUs (AMD EPYC, Intel Xeon).", "HSE06 single point, 4 runs (166 atoms): 473 to 689 s each on 16 vCPUs (AMD EPYC)."]}